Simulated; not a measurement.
{"formula": "La4ZnSn3", "space_group": "Pmm2", "property": "magnetic moments under pressure", "method": {"name": "r²SCAN, from cells of slightly less and more volume with the shape and atoms relaxed, at 0 K", "program": "dft", "known_error": "In our tests of r²SCAN on three strongly magnetic metals, the net moment's fall with pressure was within 12% of the measured one in two of them, but three times too small in YFe₂, and in 29 crystals whose d ln m/d ln V was 1 or more, another meta-GGA found no magnetic order in half, and typically differed by a factor of two in the rest."}, "notes": ["The values leave out spin–orbit coupling.", "The remaining notes are on the crystal's structure and ground state.", "r²SCAN can give a metal moments that are too large, or that the real one lacks, and can choose the wrong order."], "values": {"log_moment_slope_with_log_volume": -0.54, "hydrostatic_bulk_modulus_GPa": 55.2}, "structure": {"cell": {"a": 4.469, "b": 4.687, "c": 12.009}, "sites": [["La", "1a", 0, 0, 0], ["La", "1b", 0, 0.5, 0.4916], ["La", "1c", 0.5, 0, 0.7118], ["La", "1d", 0.5, 0.5, 0.2174], ["Zn", "1a", 0, 0, 0.2791], ["Sn", "1b", 0, 0.5, 0.7712], ["Sn", "1c", 0.5, 0, 0.4263], ["Sn", "1d", 0.5, 0.5, 0.938]], "relaxed_in": "r²SCAN", "starting_structure": "a calculated one from the Alexandria database"}, "ground_state": {"method": "r²SCAN", "program": "dft", "energy_above_hull_meV_per_atom": 77, "magnetic_order": "antiferromagnetic"}, "notes_on_the_results": {"notes": ["With 2% less and more volume (steps of 0.02 in ln V), and the shape and atoms relaxed, in the same magnetic order, the pressure changes by +1.15 and −1.06 GPa, which is a bulk modulus of 55.2 GPa. Each 1% of volume changes a by 0.33%, b by 0.35% and c by 0.32%.", "The integral of the spin density's size, which is 0.31 μB per atom, changes by +1.02% when squeezed and by −1.14% when stretched, so d ln m/d ln V is −0.54."]}, "run_times": {"this_property": ["r²SCAN relaxation in a fixed cell, 6 runs (16 atoms, 180 k-points, spin-polarised): from 2.7 min (2 steps) to 5.5 min (4 steps) on 16 vCPUs, summing to 22 min."]}}